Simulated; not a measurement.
{"formula": "Sr3Ir2Ge2", "space_group": "Pbcm", "property": "Bader charges", "method": {"name": "r²SCAN, with Bader's analysis of the density", "program": "our DFT code", "known_error": "In our tests on over 100 crystals, our DFT code's and VASP's mean charges of an element differed by 0.01 e in the median, and by about 0.3 e at most, in perchlorates, where our DFT code's match a calculation with all the electrons."}, "notes": ["Sites are numbered by element in the order of the structure's list, and are given only where an element's atoms differ by 0.05 e or more.", "A Bader charge is not an oxidation state: in a salt it's usually smaller, and in an alloy it also counts how the atoms share the space.", "Our own script averages the atoms' charges, and gives any maximum of the density on a bond between two like atoms of a non-metal or metalloid to those atoms.", "Electrons between the atoms, as in an electride, count as an atom's unless the density has a maximum there.", "The values leave out spin–orbit coupling."], "values": {"mean_charges_e": {"Sr": 1.31, "Ir": -1.36, "Ge": -0.6}, "charges_of_unlike_sites_e": {"Ge1": -0.19, "Ge2": -1.02}, "mean_basin_volumes_Å3": {"Sr": 19.7, "Ir": 28.8, "Ge": 26.2}}, "structure": {"cell": {"a": 6.083, "b": 8.081, "c": 13.763}, "sites": [["Sr", "4d", 0.1362, 0.227, 0.25], ["Sr", "8e", 0.3642, 0.61, 0.5992], ["Ir", "8e", 0.1326, 0.5242, 0.09], ["Ge", "4c", 0.0875, 0.25, 0], ["Ge", "4d", 0.3287, 0.5772, 0.25]], "relaxed_in": "r²SCAN", "starting_structure": "a calculated one from the Alexandria database"}, "ground_state": {"method": "r²SCAN", "program": "our DFT code", "energy_above_hull_meV_per_atom": 0, "magnetic_order": "none"}, "run_times": {"this_property": ["Our DFT code, r²SCAN single point with Bader charges (28 atoms, 140 k-points): 57 s on 16 vCPUs (Intel Xeon)."]}}